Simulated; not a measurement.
{"formula": "La2RhIrAl4", "space_group": "Amm2", "property": "optical response and colour of a metal", "method": {"name": "r²SCAN", "program": "dft", "known_error": "In our tests on 21 metals, its reflectance near 633 nm missed the measured one by 4 percentage points in the median, but by 19 to 28 in copper, TiN and AuAl₂, and in an earlier test by 38 in VN."}, "notes": ["The spectrum is that of independent particles, without local fields or spin–orbit coupling. The free electrons' damping isn't calculated, but taken as 0.1 eV. The transitions between bands are smeared by 0.1 eV, and their lifetimes, which would smooth peaks and dips, are left out.", "A reflectance is a flat surface's at normal incidence, and the colour is that of its mirror reflection in daylight. They and ε are means over polarisations. The film is free-standing and has that mean ε, and the sunlight is AM1.5G. The sphere is far smaller than the wavelength, and a value for a range is a mean over photon energy.", "r²SCAN misplaces the f levels of La, so the transitions from or to them are unreliable.", "The lowest plasmon is taken as the first energy at which ε₁ rises through zero with an ε₂ under 2, or under 5 if that zero is sharp. The strongest peak of energy loss can lie far higher. Over 8 eV ε₁ often grazes zero, so the plasmon can be many eV wide, and another zero could have counted. Its energy hasn't been tested against measurement."], "structure": {"cell": {"a": 7.289, "b": 4.252, "c": 10.746}, "sites": [["La", "2a", 0, 0, 0], ["La", "2b", 0.5, 0, 0.1076], ["Rh", "2a", 0, 0, 0.2639], ["Ir", "2b", 0.5, 0, 0.8382], ["Al", "4c", 0.192, 0, 0.7251], ["Al", "4c", 0.3084, 0, 0.3803]], "relaxed_in": "r²SCAN", "starting_structure": "a calculated one from the Open Quantum Materials Database"}, "values": {"unscreened_plasma_energy_of_free_electrons_eV": 3.62, "least_unscreened_plasma_energy_over_polarisations_eV": 3.3, "polarisation_of_plasmon_and_onset": "along b", "lowest_plasmon_eV": 14.21, "interband_onset_eV": null, "reflectance_percent": {"450 nm": 48, "550 nm": 52, "633 nm": 54, "650 nm": 55}, "permittivity_at_633_nm": {"ε1": -2.5, "ε2": 17}, "interband_ε2": {"0.5 eV": 57, "0.75 eV": 41, "1 eV": 29, "1.25 eV": 25, "1.5 eV": 23, "2 eV": 16, "3 eV": 13, "5 eV": 7.0}, "plasmonic_quality_−ε1/ε2_at_633_nm": 0.15, "colour_CIELAB": {"L*": 77, "a*": 3, "b*": 4, "C*": 5}, "sunlight_absorbed_by_an_opaque_piece_percent": 43, "daylight_through_a_10_nm_film_percent": 30, "width_of_hyperbolic_range_eV": 0.0, "absorption_of_a_small_sphere_in_water_um2_per_um3": {"400 to 700 nm": 18, "700 to 1350 nm": 6.0}, "mean_interband_ε2_from_800_to_2500_nm": 33}, "ground_state": {"method": "r²SCAN", "program": "dft", "energy_above_hull_meV_per_atom": 1, "magnetic_order": "none"}, "notes_on_the_results": {"notes": ["The free electrons' plasma energy is 3.62 eV (3.6 along a, 4.0 along b and 3.3 along c). The plasmon is given for light polarised along b, where the crystal conducts best. That polarisation's ε₁ first rises through zero at 3.82 eV, but with an ε₂ of 6.5 that is too damped to count as a plasmon. The lowest zero that is sharp, or has little loss, is the plasmon at 14.21 eV.", "Up to 8 eV, the mean ε₂ of the transitions between bands has a local peak of 6.0 at 7.6 eV. For light polarised along b, the ε₂ of the transitions between bands is already over 1 at 0.3 eV, the lowest energy that is looked at, so no onset is given. A clear window, in which it stays under 1 just above the plasmon, is looked for only where the plasmon lies under 5 eV.", "At 633 nm, depending on the polarisation, it reflects 51% along a, 59% along b and 52% along c, a contrast of 8 points.", "The absorption of a small sphere of it in water has no strong, clear peak between 0.5 and 5 eV, but rises to 61 μm² per μm³ by 5 eV. The sphere's plasmon needs ε₁ near −3.5 and a small ε₂.", "From 3.82 eV to 5.41 eV, ε₁ is negative for one polarisation and positive for another, and that is the widest of several such stretches. But to count as hyperbolic it has to be larger in size than ε₂ in both, and no such range is 0.05 eV wide. Within that stretch it comes nearest at 4.96 eV, where ε is −1.0 + 6.1i along a, 1.0 + 7.1i along b and 0.17 + 7.6i along c."]}, "run_times": {"this_property": ["r²SCAN single point with independent-particle optics (8 atoms, 400 k-points, 200-point k-mesh for the optics, 117 bands, k·p interpolation between the k-points): 1.9 min on 4 vCPUs (AMD EPYC)."]}}